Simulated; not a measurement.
{"formula": "LaBi2Sb", "space_group": "P4/mmm", "property": "plasma frequency and Fermi velocity", "method": {"name": "r²SCAN+rVV10", "program": "The DFT code and BoltzTraP2 26.3.1", "known_error": "In our tests on 28 metals, its plasma frequencies missed the measured ones by 13% in the median and were mostly too high, most of all in the magnets Fe and FeSn, at 1.7 and 2.6 times the measured."}, "notes": ["BoltzTraP2 interpolated the bands from 1045 irreducible k-points. The sums over the Fermi surface are at 300 K, without spin–orbit coupling. The plasma frequency is Drude's, unscreened. All electrons are taken to have one mean free path λ, which isn't calculated. Correlations that make electrons heavier are left out."], "values": {"plasma_frequency_eV": 6.75, "rms_fermi_velocity_1e5_m_per_s": 9.82, "resistivity_times_mean_free_path_1e-16_ohm_m2": 11.1, "lowest_plasma_frequency_eV": 6.73, "highest_plasma_frequency_eV": 6.79, "resistivity_times_mean_free_path_along_best_axis_1e-16_ohm_m2": 10.9, "resistivity_times_mean_free_path_along_worst_axis_1e-16_ohm_m2": 11.2}, "structure": {"cell": {"a": 4.8, "c": 5.196}, "sites": [["La", "1a", 0, 0, 0], ["Bi", "2e", 0, 0.5, 0.5], ["Sb", "1c", 0.5, 0.5, 0]], "relaxed_in": "r²SCAN+rVV10", "starting_structure": "a calculated one from the Alexandria database"}, "ground_state": {"method": "r²SCAN+rVV10", "program": "dft", "energy_above_hull_meV_per_atom": 105, "magnetic_order": "none"}, "notes_on_the_results": {"notes": ["The plasma frequency is 6.73 eV in the ab plane and 6.79 along c, with a root mean square of 6.75. On their own k-mesh, these sums have 0.54 states per eV and atom at the Fermi level.", "The resistivity times λ is 11.2 × 10⁻¹⁶ Ω m² in the ab plane and 10.9 along c, with a harmonic mean of 11.1."]}, "run_times": {"this_property": ["r²SCAN+rVV10 single point with band energies, 2 runs (4 atoms, 360 k-points): 10 s (bands at 70 k-points) and 11 s (bands at 168 k-points) on 4 vCPUs (AMD EPYC).", "r²SCAN+rVV10 single point with band energies, 5 runs (4 atoms, 360 k-points): from 5 s (bands at 320 k-points) to 13 s (bands at 1,045 k-points) on 16 vCPUs (AMD EPYC), summing to 42 s.", "BoltzTraP2, band interpolation and Boltzmann transport, 4 runs (4 atoms, 5 bands): from 9 s (70 irreducible k-points) to 15 s (1,045 irreducible k-points) on 4 vCPUs (Intel Xeon), summing to 44 s.", "Together these used 16 vCPU-minutes."]}}